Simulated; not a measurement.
{"formula": "BaAgAs", "space_group": "P6_3/mmc", "property": "point defect", "of": {"defect": "K on Ba's site"}, "method": {"name": "r²SCAN+rVV10 supercell at one k-point, searched from several starting structures in PBEsol, corrected for its size, and set against HSE06's band edges", "program": "VASP 6.6.1, with our DFT code for the band edges and the permittivity, and pydefect 0.10.1 for the correction", "known_error": "Twenty-four acceptors' levels were 0.26 eV from measured ones on average, and mostly too deep; formation energies were 0.5 eV off for Schottky and Frenkel pairs, nearly all in halides, and a like calculation of neutral oxygen vacancies was 0.8 eV off."}, "notes": ["Charges from +1 to −1 were calculated, in a supercell of 48 atoms whose images lie 12.0 Å apart. There, at one mean-value k-point, away from Γ, VASP relaxed eight defect structures with PBEsol, and then, with r²SCAN+rVV10, the best at each charge that the defect held. A relaxation stops, often at its first step in the second functional, once it is predicted to gain under 4 meV more in the first or 8 meV in the second, and that gain is counted. One that runs out of steps may have up to 50 meV left. The size correction (after Kumagai and Oba) uses a static permittivity of 20 to 22 by axis, from our DFT code's perturbation theory with r²SCAN. That functional gives this crystal a direct gap of only 0.41 eV, so the permittivity is a rough one, from a coarse k-mesh that avoids the points of high symmetry.", "Only the nearest neighbours are listed, so longer bonds may be left out."], "caution": "The crystal's structure or ground state is in some doubt; see the notes after the results.", "values": {"host_band_gap_eV": 0.69, "stable_charges": [0, -1], "transition_levels": [{"charges": "0/-1", "above_valence_band_eV": 0.01, "below_conduction_band_eV": 0.68, "kind": "shallow acceptor"}], "formation_energy_with_fermi_level_at_valence_band_top_eV": {"0": 0.0, "-1": 0.0}, "formation_energy_with_fermi_level_in_mid_gap_eV": -0.34, "growth_for_these_energies": {"favours_the_defect": "most", "chemical_potentials_from_elements_at_0_K_eV": {"K": -0.96, "Ba": -2.6}, "in_equilibrium_with": ["elemental Ag", "solid K₂As₃ (structure by analogy)", "solid K₃Ag₃As₂ from the Materials Project"]}}, "structure": {"cell": {"a": 4.607, "c": 8.91}, "sites": [["Ba", "2a", 0, 0, 0], ["Ag", "2c", "1/3", "2/3", 0.25], ["As", "2d", "1/3", "2/3", 0.75]], "relaxed_in": "r²SCAN+rVV10", "starting_structure": "a measured one from the Crystallography Open Database"}, "ground_state": {"method": "r²SCAN+rVV10", "program": "our DFT code", "energy_above_hull_meV_per_atom": 0, "magnetic_order": "none"}, "notes_on_the_results": {"notes": ["Aligned by the mean electrostatic potential, HSE06's valence-band top lies 0.20 eV below r²SCAN+rVV10's, and its conduction-band bottom 0.19 eV above r²SCAN+rVV10's, whose gap is 0.30 eV with the supercell's settings. Unless it is said below, a deep level stays put while those edges move, so its depth changes by that edge's shift.", "The level (0/−1) is shallow: no deeper state of its hole was found by a search that began in PBEsol, and a hydrogen-like model with a calculated band mass of 0.18 free-electron masses binds it by under 0.01 eV.", "At a charge of −1, it has 6 Ag at 3.45 Å, 6 As at 3.53 Å and 8 Ba at 4.44 to 4.57 Å, where Ba had 6 Ag at 3.47 Å, 6 As at 3.47 Å and 8 Ba at 4.45 to 4.61 Å.", "With the Fermi level less than 0.69 eV below the conduction-band bottom its energy is below zero, so it would form until it had pushed the Fermi level back.", "The remaining notes are on the crystal's structure and ground state.", "In r²SCAN+rVV10, a gap as narrow as this crystal's is often half the real one, or less."]}, "run_times": {"this_property": ["Our DFT code, r²SCAN single point, 2 runs (6 atoms): 6 s (75 k-points) and 8 s (320 k-points) on 4 vCPUs (AMD EPYC).", "Our DFT code, r²SCAN single point with band energies, 2 runs (6 atoms, 196 k-points): 8 s (bands at 3 k-points) and 19 s (bands at 76 k-points) on 4 vCPUs (AMD EPYC).", "Our DFT code, HSE06 single point (6 atoms, 108 k-points): 23 s on 16 vCPUs (Intel Xeon).", "Our DFT code, r²SCAN single point with band energies (6 atoms, 196 k-points, bands at 4 k-points): 10 s on 4 vCPUs (Intel Xeon).", "Our DFT code, r²SCAN DFPT permittivity and Born charges with their ground state (6 atoms, 75 k-points): 5.0 min on 4 vCPUs (Intel Xeon).", "Our DFT code, r²SCAN DFPT Γ-point phonons with their ground state (6 atoms, 75 k-points): 16 min on 4 vCPUs (Intel Xeon).", "pydefect, finite-size charge corrections, 7 runs: 2 to 3 s each on 4 vCPUs, summing to 16 s.", "Its runs, timed or not, include those on the perfect crystal, and any on an element, but not those behind its hull of competing phases."]}}